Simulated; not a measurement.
{"material": "amorphous SiO₂/largely crystalline HfO₂ with an oxide layer of 50% B and 50% Sc, at 10.9×10¹⁴ cations/cm²", "family": "thinner and thicker dipole layers between amorphous silica and largely crystalline hafnia", "design": {"dopant": "Sc", "codopant": "B", "share": 50, "cations": 12}, "added_cations_1e14_per_cm2": {"B": 5.44, "Sc": 5.44}, "method": "Learned potentials made this structure. NEP89 quenched the two films, and PET-MAD relaxed them, and then, with every mass set to 25 u, melted the middle of the stack at 5000 K, held it at 3200 K for 4.5 ps, cooled it to 1400 K in 9 ps and then to 100 K, and relaxed it. r²SCAN at 500 eV (PAW, Γ point, dipole correction) then relaxed it for up to 12 steps, towards 0.12 eV/Å. Atoms tagged 0 stayed where the potentials put them, and those tagged 2 moved as one body. The undoped stacks' and crystalline oxides' values were calculated beforehand in the DFT code, with the same PAW files. A threshold shift is the vacuum step of a blank, which is the same stack with a layer of HfO₂, less this stack's. The blank's layer has as many cations as this one. What HSE06 adds to the blank is taken from a blank with eight. No cell was tested for whether bonds still join the silica to the hafnia.", "check_against_measurements": "At this dose the method failed its check. With La, Al and Y, mean shifts from the blank were 0.37 V off, where predicting no shift gives 0.29, though the three came out in the measured order. From the stack with no layer, which wasn't the check's zero, they were 0.20 V off. The measured values were interpolated or scaled from other doses, and the other elements and quantities are unchecked at this one. No measured shift was compared for B. Measured with Sc alone, in other stacks: −0.05 V for a whole film of its oxide, with fixed charge taken out (Adachi et al., ECS Transactions 11(4), 157, 2007).", "limits": "There is no silicon channel, gate metal or fixed charge, and the layer was put at the interface by hand. The potentials have no explicit long-range electrostatics. PET-MAD's energies favour large dipoles more than r²SCAN's do, so it probably exaggerates differences between layers. The slab's free faces can set its gap. The melt's height is fixed by an assumed volume for each oxide, which the added thickness mostly repeats.", "note": "This is one small glass. Its step scatters from glass to glass by 0.6 to 1.2 V, depending on the layer, so only the mean of many is a prediction. A state's shares are as the DFT code divides it among the atoms, and another division would give other shares.", "zero_of_the_shifts": "The blank only adds HfO₂ to HfO₂, which should shift nothing, yet its vacuum step lies 0.41 ± 0.05 V from that of the stack with no layer, for an unknown cause. So the zero of these shifts is unsure by about that much, and those from the blank were mostly more negative than the measured ones. This layer's mean shift is negative from the blank and positive from the stack with no layer, so the calculation doesn't show which way it moves a threshold.", "threshold_shift_of_all_cells_V": {"mean": -0.246, "standard_error": 0.081, "cells": 127, "mean_from_the_stack_with_no_layer": 0.161}, "r2SCAN": {"vacuum_step_hafnia_less_silica_eV": -1.335, "slab_gap_eV": 4.294, "highest_filled_state_shares": {"O": 0.94, "Si": 0.0, "Hf": 0.01, "Sc": 0.03, "B": 0.02}, "lowest_empty_state_shares": {"O": 0.39, "Si": 0.0, "Hf": 0.6, "Sc": 0.01, "B": 0.0}, "threshold_shift_V": 0.049, "largest_force_left_eV_per_angstrom": 0.101, "dopants": {"B": {"effective_coordination_number": 2.94, "oxygen_bond_angstrom": 1.369, "share_of_its_oxygens_on_Si": 0.27, "share_of_its_oxygens_on_Hf": 0.13}, "Sc": {"effective_coordination_number": 4.55, "oxygen_bond_angstrom": 2.049, "share_of_its_oxygens_on_Si": 0.2, "share_of_its_oxygens_on_Hf": 0.48}}, "Si_O_Si_bridges": 44, "oxygens_on_one_Si": 8, "O_O_bonds": 0}, "structure_from_the_learned_potentials": {"cell_angstrom": [10.5, 10.5, 30.0], "elements": "O O Si Si Si Si O Si O O O Si O O O O O O O O Si Si Si Si O O O O O O O Si O O O O O O Si O Si O O O Si Si Si Si O O Si Si Si O O O Si O O O O O O Si Si Si O O O O O O Hf O O O Hf O Hf O O Hf Hf O Hf O O O O Hf O Hf Hf O O O O O O O O O O O O O O O O Hf O O Hf Hf O Hf O O O O Hf Hf Hf O Hf Hf Hf Hf O O O O O O Hf O O O O Hf Hf O O Hf O O Sc O Sc O Sc O O B O Sc Sc O B B O B O O O Sc B O B O O O O O", "tags": "010000111110011101010010010000100010011011011011111011111011000100110000112111222221222122211122112221212111111212222112121212211211222112112121111111111111111111111111111111", "positions_angstrom": [[1.488, 1.186, 7.07], [4.019, 1.471, 10.126], [5.208, 3.607, 6.414], [2.001, 6.512, 8.635], [0.108, 1.765, 7.764], [2.524, 10.424, 6.844], [0.496, 3.466, 11.638], [8.206, 0.815, 11.948], [3.33, 3.234, 11.75], [3.931, 0.757, 12.725], [7.392, 2.239, 11.949], [10.142, 4.735, 8.064], [2.964, 9.984, 8.362], [9.884, 9.026, 10.23], [4.07, 9.414, 10.387], [8.076, 8.902, 15.155], [0.076, 7.246, 5.27], [2.215, 0.534, 17.602], [6.92, 10.474, 6.282], [9.565, 8.548, 12.821], [5.449, 0.636, 6.616], [6.545, 5.991, 6.555], [4.264, 4.614, 11.705], [3.738, 6.014, 6.279], [5.057, 3.62, 8.03], [6.706, 3.797, 9.955], [7.717, 6.801, 5.799], [5.443, 2.107, 5.937], [2.614, 6.814, 5.446], [1.752, 9.341, 5.912], [2.525, 7.179, 10.014], [5.653, 4.68, 9.093], [9.348, 0.839, 7.255], [1.266, 7.563, 7.638], [7.991, 7.323, 10.252], [9.539, 5.99, 7.243], [3.376, 6.123, 7.864], [3.716, 7.966, 12.486], [8.901, 5.954, 10.63], [9.103, 8.836, 6.385], [3.002, 8.352, 11.072], [0.36, 1.938, 9.331], [10.342, 3.314, 7.284], [7.598, 10.076, 11.021], [7.056, 3.781, 11.535], [9.23, 7.217, 6.199], [3.269, 1.626, 11.54], [9.123, 9.487, 14.11], [4.555, 5.16, 10.192], [9.206, 4.885, 9.418], [0.416, 2.017, 10.949], [4.172, 0.146, 9.241], [3.299, 8.047, 14.072], [8.161, 4.98, 11.734], [10.295, 6.616, 11.26], [1.513, 8.814, 11.598], [0.002, 8.257, 11.527], [7.96, 9.428, 8.479], [1.736, 1.191, 11.425], [8.432, 0.322, 13.474], [6.523, 4.466, 5.988], [3.907, 4.44, 5.851], [3.986, 0.092, 6.096], [8.28, 8.956, 9.997], [1.427, 7.761, 6.022], [8.323, 10.082, 7.053], [5.704, 4.225, 12.358], [1.683, 7.878, 14.314], [5.176, 6.732, 6.088], [1.083, 5.178, 8.675], [6.45, 5.825, 8.206], [5.37, 0.556, 8.236], [7.453, 1.785, 20.578], [2.708, 3.223, 14.313], [7.528, 4.292, 22.908], [0.61, 3.224, 18.939], [5.813, 9.528, 18.979], [9.301, 5.682, 21.046], [7.529, 8.073, 24.286], [0.534, 6.826, 22.705], [4.029, 4.298, 22.917], [5.779, 5.409, 23.191], [4.027, 8.076, 24.292], [9.26, 8.226, 20.937], [5.779, 0.165, 23.199], [0.529, 4.297, 22.917], [9.278, 1.527, 24.679], [0.165, 0.647, 19.09], [2.278, 1.532, 24.687], [4.028, 2.828, 24.31], [5.779, 1.529, 24.677], [0.52, 7.127, 20.594], [7.558, 7.064, 20.593], [7.577, 5.715, 19.135], [2.279, 9.224, 24.723], [2.279, 3.977, 24.73], [7.509, 3.234, 19.084], [3.958, 3.252, 18.837], [9.275, 3.972, 24.728], [0.532, 9.551, 22.907], [4.021, 1.579, 22.724], [5.836, 8.236, 20.549], [2.277, 6.782, 24.67], [2.301, 0.451, 20.856], [7.527, 1.574, 22.722], [0.441, 5.788, 19.025], [7.851, 8.368, 18.766], [5.847, 5.717, 21.061], [7.382, 6.107, 15.934], [5.847, 4.512, 19.343], [7.514, 0.35, 19.113], [4.017, 6.827, 22.706], [9.225, 9.696, 19.54], [0.531, 8.074, 24.292], [5.781, 9.22, 24.718], [2.279, 0.17, 23.204], [7.529, 9.547, 22.9], [4.573, 0.717, 18.804], [9.307, 2.948, 20.806], [4.027, 9.551, 22.907], [2.135, 9.75, 19.215], [0.529, 2.827, 24.311], [4.112, 1.823, 20.56], [9.28, 6.777, 24.659], [0.568, 1.948, 20.65], [9.279, 5.408, 23.191], [2.278, 5.414, 23.196], [3.978, 7.243, 20.632], [5.743, 0.467, 21.078], [5.782, 3.974, 24.729], [5.692, 8.37, 17.314], [2.336, 3.0, 20.764], [5.777, 6.78, 24.657], [0.53, 1.579, 22.724], [7.529, 2.825, 24.307], [2.252, 5.712, 20.975], [9.21, 0.441, 21.134], [9.278, 9.218, 24.717], [1.852, 2.948, 16.507], [9.234, 4.422, 19.371], [9.28, 0.164, 23.2], [5.711, 3.015, 20.789], [7.527, 6.821, 22.703], [2.331, 4.592, 19.258], [2.452, 5.592, 17.356], [0.087, 9.602, 14.884], [4.293, 6.61, 17.018], [4.135, 5.862, 19.186], [1.647, 4.436, 12.874], [0.467, 8.612, 19.04], [7.534, 7.873, 16.678], [7.411, 3.743, 16.276], [4.451, 3.283, 15.964], [3.817, 0.338, 14.022], [9.438, 4.53, 17.244], [0.566, 5.757, 16.764], [0.485, 1.769, 17.407], [0.139, 7.535, 16.089], [6.853, 5.0, 16.462], [1.804, 3.625, 15.343], [3.973, 1.288, 15.017], [8.701, 3.471, 16.64], [4.03, 7.099, 15.141], [9.288, 2.259, 16.56], [3.641, 9.602, 14.473], [3.747, 1.855, 17.298], [0.66, 8.342, 15.126], [9.656, 1.156, 11.384], [3.845, 2.675, 14.988], [2.206, 8.238, 20.87], [0.964, 4.613, 14.946], [5.727, 5.133, 17.288], [3.804, 8.638, 19.013], [3.206, 5.511, 12.493]]}, "structure_after_r2SCAN": {"cell_angstrom": [10.5, 10.5, 30.0], "elements": "O O Si Si Si Si O Si O O O Si O O O O O O O O Si Si Si Si O O O O O O O Si O O O O O O Si O Si O O O Si Si Si Si O O Si Si Si O O O Si O O O O O O Si Si Si O O O O O O Hf O O O Hf O Hf O O Hf Hf O Hf O O O O Hf O Hf Hf O O O O O O O O O O O O O O O O Hf O O Hf Hf O Hf O O O O Hf Hf Hf O Hf Hf Hf Hf O O O O O O Hf O O O O Hf Hf O O Hf O O Sc O Sc O Sc O O B O Sc Sc O B B O B O O O Sc B O B O O O O O", "tags": "010000111110011101010010010000100010011011011011111011111011000100110000112111222221222122211122112221212111111212222112121212211211222112112121111111111111111111111111111111", "positions_angstrom": [[1.488, 1.186, 7.07], [3.953, 1.5, 10.051], [5.208, 3.607, 6.414], [2.001, 6.512, 8.635], [0.108, 1.765, 7.764], [2.524, 10.424, 6.844], [0.448, 3.502, 11.552], [8.205, 0.836, 11.938], [3.302, 3.319, 11.61], [4.035, 0.865, 12.621], [7.403, 2.263, 11.937], [10.142, 4.735, 8.064], [2.964, 9.984, 8.362], [9.893, 9.034, 10.218], [4.096, 9.426, 10.368], [8.157, 8.944, 15.16], [0.076, 7.246, 5.27], [2.46, 0.74, 17.463], [6.92, 10.474, 6.282], [9.614, 8.593, 12.825], [5.449, 0.636, 6.616], [6.545, 5.991, 6.555], [4.267, 4.674, 11.667], [3.738, 6.014, 6.279], [5.057, 3.62, 8.03], [6.699, 3.795, 9.958], [7.717, 6.801, 5.799], [5.443, 2.107, 5.937], [2.614, 6.814, 5.446], [1.752, 9.341, 5.912], [2.528, 7.187, 10.004], [5.653, 4.68, 9.093], [9.348, 0.839, 7.255], [1.266, 7.563, 7.638], [8.003, 7.34, 10.257], [9.539, 5.99, 7.243], [3.376, 6.123, 7.864], [3.764, 8.009, 12.421], [8.902, 5.97, 10.631], [9.103, 8.836, 6.385], [3.012, 8.371, 11.037], [0.364, 1.902, 9.331], [10.342, 3.314, 7.284], [7.608, 10.097, 11.007], [7.048, 3.801, 11.538], [9.23, 7.217, 6.199], [3.267, 1.701, 11.484], [9.158, 9.552, 14.093], [4.587, 5.233, 10.175], [9.21, 4.902, 9.422], [0.411, 2.02, 10.944], [4.172, 0.146, 9.241], [3.451, 8.182, 14.009], [8.139, 5.011, 11.729], [10.299, 6.63, 11.273], [1.529, 8.827, 11.573], [0.015, 8.278, 11.516], [7.96, 9.428, 8.479], [1.738, 1.242, 11.478], [8.4, 0.345, 13.462], [6.523, 4.466, 5.988], [3.907, 4.44, 5.851], [3.986, 0.092, 6.096], [8.288, 8.97, 9.994], [1.427, 7.761, 6.022], [8.323, 10.082, 7.053], [5.677, 4.224, 12.344], [1.85, 8.168, 14.331], [5.176, 6.732, 6.088], [1.083, 5.178, 8.675], [6.45, 5.825, 8.206], [5.37, 0.556, 8.236], [7.643, 1.988, 20.385], [2.832, 3.309, 14.142], [7.715, 4.537, 22.711], [0.817, 3.419, 18.746], [6.005, 9.687, 18.764], [9.481, 5.907, 20.839], [7.716, 8.318, 24.09], [0.72, 7.072, 22.508], [4.215, 4.543, 22.72], [5.966, 5.654, 22.994], [4.213, 8.321, 24.096], [9.441, 8.453, 20.759], [5.966, 0.41, 23.002], [0.715, 4.542, 22.72], [9.465, 1.772, 24.483], [0.372, 0.835, 18.917], [2.464, 1.777, 24.49], [4.215, 3.073, 24.114], [5.965, 1.774, 24.48], [0.687, 7.331, 20.39], [7.739, 7.279, 20.397], [7.775, 5.954, 18.895], [2.465, 9.47, 24.527], [2.465, 4.222, 24.533], [7.7, 3.439, 18.902], [4.157, 3.464, 18.661], [9.462, 4.218, 24.532], [0.718, 9.796, 22.71], [4.208, 1.824, 22.527], [6.024, 8.453, 20.369], [2.464, 7.027, 24.474], [2.499, 0.682, 20.669], [7.714, 1.82, 22.525], [0.614, 5.978, 18.813], [8.016, 8.574, 18.608], [6.054, 5.937, 20.862], [7.453, 6.142, 15.633], [6.044, 4.705, 19.172], [7.701, 0.546, 18.939], [4.203, 7.072, 22.51], [9.403, 9.904, 19.364], [0.717, 8.32, 24.095], [5.967, 9.465, 24.522], [2.465, 0.415, 23.008], [7.715, 9.792, 22.704], [4.877, 0.967, 18.577], [9.51, 3.174, 20.606], [4.214, 9.797, 22.71], [2.283, 9.952, 19.062], [0.715, 3.072, 24.115], [4.323, 2.024, 20.356], [9.466, 7.022, 24.462], [0.767, 2.173, 20.461], [9.465, 5.653, 22.994], [2.465, 5.66, 22.999], [4.156, 7.48, 20.433], [5.927, 0.691, 20.894], [5.968, 4.219, 24.533], [5.846, 8.323, 17.221], [2.535, 3.225, 20.585], [5.963, 7.025, 24.461], [0.717, 1.824, 22.528], [7.715, 3.07, 24.111], [2.439, 5.944, 20.77], [9.4, 0.67, 20.933], [9.464, 9.463, 24.52], [2.094, 3.125, 16.372], [9.416, 4.626, 19.172], [9.467, 0.409, 23.003], [5.905, 3.228, 20.612], [7.714, 7.066, 22.506], [2.527, 4.781, 19.084], [2.633, 5.713, 17.171], [0.126, 9.766, 14.831], [4.507, 6.622, 16.818], [4.334, 6.09, 18.984], [1.638, 4.494, 12.738], [0.63, 8.795, 18.842], [7.696, 7.798, 16.616], [7.626, 3.792, 16.032], [4.658, 3.474, 15.69], [4.015, 0.446, 13.923], [9.596, 4.671, 17.043], [0.745, 5.886, 16.6], [0.721, 1.941, 17.237], [0.227, 7.669, 15.988], [7.012, 5.022, 16.213], [1.985, 3.754, 15.188], [4.137, 1.422, 14.89], [8.925, 3.587, 16.403], [4.175, 7.155, 14.986], [9.578, 2.41, 16.288], [3.958, 9.697, 14.374], [3.991, 2.064, 17.112], [0.755, 8.535, 15.079], [9.673, 1.145, 11.408], [4.01, 2.811, 14.781], [2.362, 8.456, 20.676], [1.107, 4.715, 14.802], [5.945, 5.152, 17.118], [4.005, 8.939, 18.9], [3.204, 5.575, 12.435]]}, "run_times": ["melt and quench of 2 cells with the learned potential PET-MAD, 64 runs (174 atoms): 3,039 to 5,379 s each on 4 vCPUs (AMD EPYC).", "r²SCAN relaxation, 127 runs (174 atoms): 98 to 826 s each on 16 vCPUs (AMD EPYC, Intel Xeon).", "HSE06 single point, 4 runs (174 atoms): 584 to 919 s each on 16 vCPUs (AMD EPYC, Intel Xeon)."]}